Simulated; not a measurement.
{"formula": "Dy3InS6", "space_group": "Pnnm", "property": "surface energy and band edges", "of": {"face": "(1 0 0)", "termination": "S, with half a plane of Dy at 0.93 Å, DyS at 1.71 Å and 2 S at 2.77 Å beneath it as cut"}, "method": {"name": "r²SCAN on a slab, with HSE06 for the band edges that are marked so", "program": "our DFT code", "known_error": "In our tests on ten faces, ionisation energies were on average 0.4 eV off in HSE06 and 0.8 in r²SCAN, and up to 1.1 and 1.7 too low (MgO), and seven faces' affinities 0.3 and 0.4 eV off on average, and up to 0.9 and 1.2; the surface energy is untested."}, "notes": ["The cut isn't flat, but goes round some atoms.", "The cut breaks 19.0 Dy–S (2.72 to 3.11 Å) bonds per nm², for the two new faces together.", "The band edges leave out the 4f levels of Dy, which may really lie in the gap and set the ionisation energy or the affinity.", "The slab is bare and stoichiometric. A learned potential (PET-OMat) chose its cut and starting positions, from which r²SCAN relaxed it, with its middle held. A reconstruction may have been missed.", "The remaining notes are on the crystal's structure and ground state.", "Dy is calculated as trivalent, with its 4f electrons held in the core, so their moment and levels are left out. Its PAW file is pslibrary's, regenerated with an added f projector that was set by agreement with VASP.", "The gap in r²SCAN is typically 20 to 30% too narrow, by our tests."], "values": {"surface_energy_J_per_m2": 0.56, "ionisation_energy_eV": 5.87, "electron_affinity_eV": 4.55, "ionisation_energy_hse06_eV": 6.19, "electron_affinity_hse06_eV": 4.4, "gap_at_face_eV": 1.33, "tensile_surface_stress_averaged_over_directions_N_per_m": 0.0, "outer_atoms_move_out_from_slab_middle_A": {"S": -0.06}}, "structure": {"cell": {"a": 13.472, "b": 16.448, "c": 3.837}, "sites": [["Dy", "4g", 0.249, 0.107, 0], ["Dy", "4g", 0.3105, 0.854, 0], ["Dy", "4g", 0.4609, 0.2757, 0], ["In", "2a", 0, 0, 0], ["In", "2c", 0, 0.5, 0], ["S", "4g", 0.1125, 0.2538, 0], ["S", "4g", 0.1117, 0.8823, 0], ["S", "4g", 0.1821, 0.713, 0], ["S", "4g", 0.1922, 0.4794, 0], ["S", "4g", 0.4038, 0.5865, 0], ["S", "4g", 0.48, 0.1049, 0]], "relaxed_in": "r²SCAN", "starting_structure": "a calculated one from the Materials Project", "slab": {"atoms": 80, "thickness_A": 26.9, "surface_cell": {"a": 3.84, "b": 16.45, "gamma": 90.0}}}, "ground_state": {"method": "r²SCAN", "program": "our DFT code", "energy_above_hull_meV_per_atom": 5, "magnetic_order_without_4f_moments": "none"}, "notes_on_the_results": {"notes": ["The remaining notes are on the crystal's structure and ground state.", "The crystal's relaxation began in space group P2_12_12 with 40 atoms in the primitive cell, and ended within 0.03 Å of the higher symmetry of space group Pnnm."]}, "run_times": {"this_property": ["The learned potential PET-OMat, first guess at the structure, which DFT may not use (40 atoms): 11 s on 4 vCPUs (AMD EPYC).", "The learned potential PET-OMat, screening and relaxations of candidate slabs, 4 runs: from 3.8 min (at most 200 atoms, 1 face) to 10 min (at most 128 atoms, 10 faces) on 16 vCPUs (AMD EPYC), summing to 24 min.", "Our DFT code, r²SCAN relaxation in a fixed cell, 8 runs (cell with vacuum): from 41 s (40 atoms, 10 k-points, 5 steps) to 6.8 min (160 atoms, 6 k-points, 8 steps) on 16 vCPUs, summing to 16 min.", "Our DFT code, r²SCAN single point, 22 runs: from 16 s (40 atoms, 12 k-points, cell with vacuum) to 9.4 min (80 atoms, 45 k-points, cell with vacuum) on 16 vCPUs, summing to 36 min.", "Our DFT code, r²SCAN single point, 2 runs (40 atoms): 25 s (18 k-points) and 27 s (4 k-points, cell with vacuum) on 4 vCPUs (AMD EPYC).", "Our DFT code, r²SCAN single point (160 atoms, 24 k-points, cell with vacuum): 7.0 min on 32 vCPUs (AMD EPYC).", "Our DFT code, r²SCAN single point with band energies, 5 runs: from 15 s (40 atoms, 24 k-points, bands at 1 k-point) to 7.8 min (160 atoms, 8 k-points, bands at 11 k-points, cell with vacuum) on 16 vCPUs (AMD EPYC), summing to 19 min.", "Our DFT code, r²SCAN single point with band energies (40 atoms, 10 k-points, bands at 1 k-point): 26 s on 4 vCPUs (AMD EPYC).", "Our DFT code, HSE06 single point with band energies (40 atoms, 10 k-points, bands at 2 k-points): 5.6 min on 32 vCPUs (AMD EPYC).", "Our DFT code, HSE06 single point, 2 runs (40 atoms, cell with vacuum): 12 min (4 k-points) and 31 min (10 k-points) on 16 vCPUs (AMD EPYC).", "Our DFT code, HSE06 single point, 2 runs (80 atoms, cell with vacuum): 28 min (3 k-points) and 77 min (6 k-points) on 32 vCPUs (AMD EPYC).", "Together these used 99 vCPU-hours.", "These runs were for 5 cuts of its faces together."]}}